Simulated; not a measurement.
{"formula": "Mg4ZnIn4", "space_group": "I4/mmm", "property": "plasma frequency and Fermi velocity", "method": {"name": "r²SCAN", "program": "The DFT code and BoltzTraP2 26.3.1", "known_error": "In our tests on 28 metals, its plasma frequencies missed the measured ones by 13% in the median and were mostly too high, most of all in the magnets Fe and FeSn, at 1.7 and 2.6 times the measured."}, "notes": ["BoltzTraP2 interpolated the bands from 692 irreducible k-points. The sums over the Fermi surface are at 300 K, without spin–orbit coupling. The plasma frequency is Drude's, unscreened. All electrons are taken to have one mean free path λ, which isn't calculated. Correlations that make electrons heavier are left out."], "values": {"plasma_frequency_eV": 7.55, "rms_fermi_velocity_1e5_m_per_s": 11.2, "resistivity_times_mean_free_path_1e-16_ohm_m2": 10.3, "lowest_plasma_frequency_eV": 7.33, "highest_plasma_frequency_eV": 7.98, "resistivity_times_mean_free_path_along_best_axis_1e-16_ohm_m2": 9.1, "resistivity_times_mean_free_path_along_worst_axis_1e-16_ohm_m2": 11.0}, "structure": {"cell": {"a": 9.513, "c": 4.399}, "sites": [["Mg", "8h", 0.3385, 0.3385, 0], ["Zn", "2a", 0, 0, 0], ["In", "8i", 0.3215, 0, 0]], "relaxed_in": "r²SCAN", "starting_structure": "a calculated one from the Alexandria database"}, "ground_state": {"method": "r²SCAN", "program": "dft", "energy_above_hull_meV_per_atom": 71, "magnetic_order": "none"}, "notes_on_the_results": {"notes": ["The plasma frequency is 7.33 eV in the ab plane and 7.98 along c, with a root mean square of 7.55. On their own k-mesh, these sums have 0.39 states per eV and atom at the Fermi level.", "The resistivity times λ is 11.0 × 10⁻¹⁶ Ω m² in the ab plane and 9.10 along c, with a harmonic mean of 10.3."]}, "run_times": {"this_property": ["r²SCAN single point with band energies (9 atoms, 320 k-points, bands at 48 k-points): 15 s on 4 vCPUs (AMD EPYC).", "r²SCAN single point with band energies, 6 runs (9 atoms, 320 k-points): from 8 s (bands at 110 k-points) to 14 s (bands at 692 k-points) on 16 vCPUs (AMD EPYC), summing to 63 s.", "BoltzTraP2, band interpolation and Boltzmann transport, 4 runs (9 atoms): from 14 s (6 bands, 48 irreducible k-points) to 19 s (7 bands, 692 irreducible k-points) on 4 vCPUs (AMD EPYC), summing to 63 s.", "Together these used 22 vCPU-minutes."]}}